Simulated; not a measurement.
{"material": "amorphous SiO₂/largely crystalline HfO₂ with an oxide layer of 75% Ba and 25% Cs", "family": "dipole layers between amorphous silica and largely crystalline hafnia", "design": {"dopant": "Ba", "codopant": "Cs", "share": 25}, "added_cations_1e14_per_cm2": {"Ba": 5.44, "Cs": 1.81}, "method": "Learned potentials made this structure. NEP89 quenched the two films, and PET-MAD relaxed them, and then, with every mass set to 25 u, melted the middle of the stack at 5000 K, held it at 3200 K for 4.5 ps, cooled it to 1400 K in 9 ps and then to 100 K, and relaxed it. r²SCAN at 500 eV (PAW, Γ point, dipole correction) then relaxed it for up to 12 steps, towards 0.12 eV/Å. Atoms tagged 0 stayed where the potentials put them, and those tagged 2 moved as one body. The undoped stacks' and crystalline oxides' values were calculated beforehand in the DFT code, with the same PAW files. A threshold shift is the vacuum step of a blank, which is the same stack with a layer of HfO₂, less this stack's.", "check_against_measurements": "This method missed its check: for six elements, differences between mean shifts were 0.32 V off, where 0.25 was allowed and predicting no change gives 0.44. That supports a large change's direction, and not its size. The other quantities are unchecked. No measured shift was compared for Ba. No measured shift was compared for Cs.", "limits": "There is no silicon channel, gate metal or fixed charge, and the layer was put at the interface by hand. The potentials have no explicit long-range electrostatics. PET-MAD's energies favour large dipoles more than r²SCAN's do, so it probably exaggerates differences between layers. The slab's free faces can set its gap. The melt's height is fixed by an assumed volume for each oxide, which the added thickness mostly repeats.", "note": "This is one small glass. Its step scatters from glass to glass by 0.6 to 1.2 V, depending on the layer, so only the mean of many is a prediction. A state's shares are as the DFT code divides it among the atoms, and another division would give other shares.", "zero_of_the_shifts": "The blank only adds HfO₂ to HfO₂, which should shift nothing, yet its vacuum step lies 0.26 ± 0.05 V from that of the stack with no layer, for an unknown cause. So the zero of these shifts is unsure by about that much, and those from the blank were mostly more negative than the measured ones.", "threshold_shift_of_all_cells_V": {"mean": -1.542, "standard_error": 0.089, "cells": 127, "mean_from_the_stack_with_no_layer": -1.273}, "r2SCAN": {"vacuum_step_hafnia_less_silica_eV": 0.601, "slab_gap_eV": 3.542, "highest_filled_state_shares": {"O": 0.95, "Si": 0.0, "Hf": 0.05, "Ba": 0.0, "Cs": 0.0}, "lowest_empty_state_shares": {"O": 0.65, "Si": 0.17, "Hf": 0.01, "Ba": 0.1, "Cs": 0.07}, "threshold_shift_V": -2.455, "largest_force_left_eV_per_angstrom": 0.337, "dopants": {"Ba": {"effective_coordination_number": 5.38, "oxygen_bond_angstrom": 2.657, "share_of_its_oxygens_on_Si": 0.21, "share_of_its_oxygens_on_Hf": 0.79}, "Cs": {"effective_coordination_number": 5.15, "oxygen_bond_angstrom": 3.123, "share_of_its_oxygens_on_Si": 0.69, "share_of_its_oxygens_on_Hf": 0.31}}, "Si_O_Si_bridges": 46, "oxygens_on_one_Si": 4, "O_O_bonds": 0}, "structure_from_the_learned_potentials": {"cell_angstrom": [10.5, 10.5, 30.0], "elements": "O O O O O O O O O O Si O O Si O Si O Si Si Si O O Si O Si Si O O O O O O O O O Si Si Si Si O O O O Si Si Si Si O O O O O O Si O Si Si Si O Si Si O O O Si O O O O O O O Hf O O Hf O O O Hf Hf O Hf O Hf Hf Hf Hf O Hf O O Hf O O O Hf Hf Hf O O O O O O O O O O O O Hf Hf O Hf Hf O O O Hf O O Hf O O O O O Hf O O O O O O Hf O O Hf O O O O Hf Ba Ba Cs Ba Ba O O Ba O Ba O O O Cs O", "tags": "000000101001100110010111001110000001011111110011010100101011101010111111111211222211112211212122112222211112221211221211111121212122122122112222111111111111111", "positions_angstrom": [[5.554, 1.892, 6.286], [6.562, 4.452, 5.778], [10.26, 9.547, 7.723], [0.335, 1.472, 8.842], [4.855, 10.169, 7.65], [3.696, 0.195, 5.31], [7.036, 4.285, 12.149], [0.95, 10.071, 5.396], [1.139, 8.919, 12.966], [6.982, 8.707, 7.751], [5.445, 3.518, 6.58], [3.616, 7.571, 13.974], [4.689, 1.118, 11.468], [2.313, 3.588, 6.214], [0.058, 5.784, 7.989], [3.603, 6.986, 9.625], [2.893, 5.602, 12.349], [0.138, 5.9, 6.374], [1.889, 1.726, 8.446], [3.873, 6.966, 12.569], [4.656, 7.613, 8.555], [2.068, 7.118, 9.074], [0.257, 7.891, 14.003], [9.512, 4.677, 11.644], [2.177, 0.62, 5.77], [10.296, 10.442, 9.052], [7.947, 3.72, 9.708], [2.041, 0.73, 12.029], [8.7, 2.213, 11.713], [8.821, 9.131, 5.693], [3.919, 3.954, 6.122], [5.776, 3.847, 8.17], [0.394, 7.495, 6.024], [2.238, 0.575, 7.378], [6.264, 9.827, 5.51], [5.622, 10.235, 11.493], [7.304, 8.705, 6.138], [3.175, 1.595, 11.2], [0.788, 6.156, 9.367], [10.276, 6.74, 12.924], [8.855, 0.193, 9.798], [6.35, 5.74, 10.097], [3.692, 7.692, 11.088], [2.771, 4.712, 10.993], [7.601, 5.665, 6.22], [6.919, 4.729, 8.974], [8.627, 0.628, 11.35], [5.154, 9.355, 12.692], [7.612, 5.646, 7.842], [3.801, 5.364, 9.906], [9.173, 5.46, 5.773], [9.871, 0.104, 12.247], [2.057, 3.175, 7.761], [10.387, 9.056, 6.18], [0.753, 9.756, 10.238], [5.102, 0.3, 6.166], [6.614, 5.824, 11.681], [5.566, 8.991, 8.516], [1.324, 4.872, 10.251], [0.862, 10.066, 11.85], [8.304, 3.674, 11.277], [7.103, 7.134, 5.683], [5.426, 6.332, 12.585], [1.957, 2.213, 5.347], [9.476, 6.314, 11.643], [1.336, 4.87, 5.864], [5.73, 9.553, 10.016], [7.922, 6.78, 11.87], [2.997, 3.189, 11.538], [10.128, 6.864, 10.277], [2.911, 1.485, 9.634], [7.184, 0.164, 11.856], [4.388, 3.568, 17.795], [10.172, 4.632, 18.593], [8.373, 6.992, 21.071], [1.362, 7.233, 23.158], [5.073, 0.36, 19.117], [8.432, 4.482, 20.439], [8.362, 5.867, 24.634], [10.112, 4.568, 24.263], [4.864, 1.984, 23.161], [4.864, 5.864, 24.63], [10.079, 5.719, 20.464], [8.384, 1.777, 21.041], [1.429, 3.46, 18.86], [8.315, 8.408, 19.422], [6.61, 9.816, 24.26], [6.615, 4.571, 24.261], [1.433, 1.745, 20.972], [6.571, 0.913, 20.432], [6.61, 8.344, 22.868], [10.225, 2.086, 18.813], [1.361, 1.982, 23.162], [7.89, 9.26, 17.67], [1.361, 8.673, 24.683], [8.36, 0.615, 24.637], [6.294, 0.379, 17.167], [10.141, 0.989, 20.518], [10.11, 9.818, 24.261], [3.113, 3.094, 22.877], [10.112, 3.094, 22.875], [8.359, 8.674, 24.68], [4.865, 3.424, 24.687], [2.698, 6.944, 18.896], [7.482, 1.478, 18.614], [7.048, 6.85, 18.909], [1.239, 8.964, 17.344], [4.858, 0.615, 24.633], [10.112, 8.344, 22.871], [3.112, 8.345, 22.871], [1.248, 4.55, 20.608], [8.361, 7.232, 23.156], [2.939, 5.817, 20.563], [2.648, 9.622, 19.997], [4.861, 7.232, 23.156], [3.113, 4.568, 24.263], [7.38, 0.739, 15.563], [1.363, 5.863, 24.631], [7.054, 9.527, 20.426], [6.706, 5.602, 20.407], [10.023, 7.209, 19.022], [1.264, 7.088, 21.047], [1.274, 8.419, 19.178], [4.871, 6.564, 20.908], [8.363, 3.425, 24.688], [10.06, 9.7, 19.735], [10.109, 5.815, 22.675], [3.498, 4.234, 19.544], [8.362, 1.981, 23.163], [4.898, 1.866, 21.106], [1.361, 3.422, 24.69], [3.104, 0.566, 22.676], [2.309, 4.086, 17.189], [3.112, 5.817, 22.677], [10.108, 0.566, 22.678], [3.288, 0.948, 20.23], [4.861, 8.672, 24.684], [6.609, 0.566, 22.677], [8.342, 3.367, 18.63], [8.301, 3.909, 16.762], [1.359, 0.614, 24.635], [6.614, 5.816, 22.673], [6.615, 3.095, 22.874], [3.11, 9.819, 24.261], [9.451, 6.304, 16.732], [6.861, 8.867, 14.418], [1.059, 3.999, 14.179], [3.156, 6.645, 16.262], [9.811, 0.076, 16.688], [2.763, 1.901, 18.601], [9.524, 8.658, 14.681], [4.889, 8.365, 18.899], [4.954, 4.786, 16.431], [6.578, 3.251, 15.064], [6.288, 4.06, 19.059], [0.963, 6.935, 15.075], [5.281, 9.327, 16.494], [3.112, 10.36, 15.015], [5.124, 1.997, 16.765]]}, "structure_after_r2SCAN": {"cell_angstrom": [10.5, 10.5, 30.0], "elements": "O O O O O O O O O O Si O O Si O Si O Si Si Si O O Si O Si Si O O O O O O O O O Si Si Si Si O O O O Si Si Si Si O O O O O O Si O Si Si Si O Si Si O O O Si O O O O O O O Hf O O Hf O O O Hf Hf O Hf O Hf Hf Hf Hf O Hf O O Hf O O O Hf Hf Hf O O O O O O O O O O O O Hf Hf O Hf Hf O O O Hf O O Hf O O O O O Hf O O O O O O Hf O O Hf O O O O Hf Ba Ba Cs Ba Ba O O Ba O Ba O O O Cs O", "tags": "000000101001100110010111001110000001011111110011010100101011101010111111111211222211112211212122112222211112221211221211111121212122122122112222111111111111111", "positions_angstrom": [[5.554, 1.892, 6.286], [6.562, 4.452, 5.778], [10.26, 9.547, 7.723], [0.335, 1.472, 8.842], [4.855, 10.169, 7.65], [3.696, 0.195, 5.31], [7.107, 4.224, 12.103], [0.95, 10.071, 5.396], [1.255, 8.929, 12.843], [6.982, 8.707, 7.751], [5.445, 3.518, 6.58], [3.649, 7.669, 13.867], [4.512, 0.923, 11.58], [2.313, 3.588, 6.214], [0.058, 5.784, 7.989], [3.606, 6.964, 9.624], [2.783, 5.637, 12.312], [0.138, 5.9, 6.374], [1.889, 1.726, 8.446], [3.874, 6.915, 12.541], [4.656, 7.613, 8.555], [2.054, 7.108, 9.106], [0.455, 8.015, 14.019], [9.568, 4.799, 11.826], [2.177, 0.62, 5.77], [10.296, 10.442, 9.052], [8.073, 3.849, 9.704], [1.853, 0.846, 11.996], [9.011, 2.288, 11.56], [8.821, 9.131, 5.693], [3.919, 3.954, 6.122], [5.776, 3.847, 8.17], [0.394, 7.495, 6.024], [2.238, 0.575, 7.378], [6.264, 9.827, 5.51], [5.686, 10.237, 11.494], [7.304, 8.705, 6.138], [3.097, 1.584, 11.217], [0.772, 6.14, 9.394], [9.927, 7.134, 13.045], [8.835, 0.203, 9.728], [6.244, 5.664, 10.083], [3.788, 7.675, 11.07], [2.721, 4.694, 10.989], [7.601, 5.665, 6.22], [6.919, 4.729, 8.974], [8.639, 0.735, 11.251], [5.615, 9.272, 12.709], [7.612, 5.646, 7.842], [3.746, 5.338, 9.889], [9.173, 5.46, 5.773], [9.738, -0.031, 12.194], [2.057, 3.175, 7.761], [10.387, 9.056, 6.18], [0.74, 9.752, 10.213], [5.102, 0.3, 6.166], [6.563, 5.736, 11.661], [5.566, 8.991, 8.516], [1.284, 4.807, 10.212], [0.8, 10.08, 11.82], [8.46, 3.749, 11.276], [7.103, 7.134, 5.683], [5.334, 6.102, 12.574], [1.957, 2.213, 5.347], [9.418, 6.434, 11.726], [1.336, 4.87, 5.864], [5.758, 9.582, 9.999], [7.818, 6.76, 11.754], [3.026, 3.188, 11.543], [10.163, 6.865, 10.351], [2.912, 1.492, 9.634], [7.114, 0.578, 11.682], [5.083, 4.051, 17.839], [10.876, 5.043, 18.603], [9.088, 7.457, 21.037], [2.088, 7.703, 23.123], [5.808, 0.744, 19.088], [9.142, 4.938, 20.446], [9.087, 6.337, 24.599], [10.838, 5.038, 24.228], [5.59, 2.454, 23.126], [5.59, 6.334, 24.595], [10.792, 6.168, 20.443], [9.118, 2.224, 20.985], [2.133, 3.864, 18.935], [9.029, 8.863, 19.434], [7.336, 10.287, 24.225], [7.34, 5.041, 24.226], [2.154, 2.211, 20.912], [7.296, 1.338, 20.415], [7.336, 8.814, 22.833], [10.935, 2.496, 18.804], [2.087, 2.452, 23.127], [8.513, 9.678, 17.678], [2.086, 9.143, 24.648], [9.086, 1.085, 24.602], [6.95, 0.883, 17.145], [10.87, 1.399, 20.506], [10.836, 10.288, 24.226], [3.839, 3.564, 22.842], [10.838, 3.564, 22.84], [9.085, 9.144, 24.645], [5.591, 3.894, 24.652], [3.417, 7.36, 18.843], [8.195, 1.899, 18.588], [7.8, 7.261, 18.864], [1.96, 9.269, 17.243], [5.584, 1.085, 24.598], [10.838, 8.814, 22.836], [3.838, 8.815, 22.836], [1.962, 5.021, 20.624], [9.087, 7.702, 23.121], [3.662, 6.287, 20.546], [3.342, 10.049, 19.909], [5.587, 7.703, 23.121], [3.839, 5.038, 24.228], [8.083, 1.253, 15.558], [2.088, 6.333, 24.596], [7.778, 9.959, 20.435], [7.418, 6.053, 20.398], [10.725, 7.641, 18.98], [1.982, 7.564, 20.996], [1.991, 8.821, 19.118], [5.594, 7.042, 20.848], [9.089, 3.895, 24.652], [10.772, 10.148, 19.633], [10.835, 6.285, 22.64], [4.195, 4.672, 19.58], [9.088, 2.452, 23.128], [5.625, 2.306, 21.061], [2.087, 3.892, 24.655], [3.83, 1.036, 22.641], [2.985, 4.471, 17.224], [3.838, 6.287, 22.642], [10.833, 1.036, 22.642], [4.025, 1.352, 20.209], [5.587, 9.142, 24.649], [7.335, 1.036, 22.642], [9.068, 3.778, 18.671], [8.972, 4.29, 16.79], [2.085, 1.084, 24.6], [7.339, 6.286, 22.638], [7.34, 3.565, 22.838], [3.836, 10.29, 24.226], [9.743, 6.769, 16.811], [7.541, 9.459, 14.383], [1.326, 4.043, 14.606], [3.43, 6.887, 16.253], [10.468, 0.46, 16.778], [3.521, 2.343, 18.61], [10.068, 8.994, 14.934], [5.616, 8.743, 18.708], [5.593, 5.326, 16.498], [7.204, 3.756, 15.101], [6.995, 4.491, 19.078], [1.155, 6.893, 14.912], [5.953, 9.878, 16.351], [3.595, 10.436, 14.818], [5.821, 2.51, 16.766]]}, "run_times": ["melt and quench of 2 cells with the learned potential PET-MAD, 64 runs (159 atoms): 1,975 to 6,452 s each on 4 vCPUs (AMD EPYC, Intel Xeon).", "r²SCAN relaxation, 127 runs (159 atoms): 155 to 1,009 s each on 16 vCPUs (AMD EPYC, Intel Xeon).", "HSE06 single point, 4 runs (159 atoms): 439 to 896 s each on 16 vCPUs (AMD EPYC, Intel Xeon).", "r²SCAN relaxation (159 atoms): 468 s on 16 vCPUs (AMD EPYC)."]}